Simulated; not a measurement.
{"about": "The threshold displacement energy is the least kinetic energy that one atom of a crystal has to be given for a defect to be left behind. It decides which ions and electrons damage the crystal in plasma etching, ion implantation and electron microscopy, and it depends strongly on the direction of the kick.", "case": "Ge, bonded to 4 Si, in SiGe (zinc blende structure), kicked in one direction (random direction 4, along [1 0.08 0.09], 55° from pointing at a bonded neighbour)", "series": ["Displacing Ge, bonded to 4 Si, in SiGe (zinc blende structure), as the kick's direction (indexed in cubic axes) changes", "Displacing an atom X, bonded to 4 A, in crystals AX of the zinc blende structure, with the kick's direction fixed (random direction 4, along [1 0.08 0.09], 55° from pointing at a bonded neighbour), as the crystal changes"], "method": "Born–Oppenheimer molecular dynamics in r²SCAN, in VASP (plane waves to 300 eV, the PAW files Si, Ge, one mean-value k-point, no spin, and Gaussian smearing of 0.1 eV), in a cell of 144 atoms at the lattice constants of r²SCAN. One atom of the relaxed crystal is given the kick, and our own velocity Verlet integrator moves the atoms on VASP's forces. Friction on the half of the atoms that lie farthest from the kick stands in for the rest of the crystal. A trajectory ends once every atom is back on a site of its own element, though not necessarily its first one, or once the damage has stopped changing. What is left is then relaxed, and counts as damage if an atom is still out of place and the cell lies over 0.5 eV above the perfect one. The kick is raised in strides of 20%, or more while no atom gets far, and the first stride that leaves damage is halved. Where an atom first went over 1.8 bonds and came back, at under two thirds of the threshold, the kicks 9.5% on either side are tried too. This ordered crystal stands in for the alloy in chips, which is random.", "limits": "The nuclei are classical and start at rest, with no thermal or zero-point motion, which would blur the threshold. The electrons stay in their lowest state without spin, so excited states and doping play no part. The cell as a whole is neutral, though a vacancy and an interstitial in it can take opposite charges. Damage counts as lasting if it's still there at the end, however small the barrier to its healing, so much of it may not survive at room temperature. A stronger kick doesn't always leave more damage, and a narrow window of damage can be missed between the kicks that were tried, or below them.", "tests_of_the_method": "The cell's size, the friction and the rules for ending a trajectory were tested without DFT, on 180 thresholds in eight classical models of Si, diamond, SiC, GaN, CdTe, quartz and MgO, against longer runs in cells of about 4,000 atoms with no friction, and with the damage relaxed in both. Of the thresholds for any damage, 60% were the same and 86% within 20%, but 8% differed by over a factor of 1.5, and those for a vacancy and an interstitial did about as well. In the same models a search in steps of 9.5% found a lower window of damage in a tenth of the cases, a median 30% lower. The PAW files' errors at short range are from two free atoms' energy in r²SCAN, in VASP at 400 eV, less that with all electrons, in PySCF. Of 24 relaxed vacancy–interstitial pairs that were drawn at random (in Al2O3, AlN, GaAs, Ge, MgO, Si3N4, SiC, SiGe, SiO2), and run for 0.5 ps at about 250 K, 24 lasted. ", "lab_check": "In tetrahedral semiconductors this method passed its check against measurements. It sets r²SCAN's least threshold for a vacancy and an interstitial, over 10 to 16 directions, against one study's least threshold for each atom, as measured by irradiation with electrons: Si in Si, 10.4 against 12.9 eV (−19%, Loferski and Rappaport, Phys. Rev. 111, 432 (1958)); Ge in Ge, 9.52 against 14.5 eV (−34%, Loferski and Rappaport, Phys. Rev. 111, 432 (1958)); C in diamond, 31.1 against 35 eV (−11%, Phys. Rev. B 14, 3690 (1976)); C in SiC (3C), 18 against 21 eV (−14%, Limoge, C. R. Physique 9, 370 (2008)); As in GaAs, 10.4 against 10 eV (+4%, Barry et al., IEEE Trans. Nucl. Sci. 37, 1726 (1990)); P in InP, 10.4 against 8 eV (+30%, Massarani and Bourgoin, Phys. Rev. B 34, 2470 (1986)); Ga in GaN, 23.7 against 19 eV (+25%, IEEE Trans. Nucl. Sci. (2002)). The median error is 19%, against a pass mark of 25%. Of the 13 pairs whose measured values differ by a factor of 1.5 or more, 11 are in the right order, against a mark of 80%, and the error in their log ratios is 32% of those ratios' size, against a mark of 50%. Our rule for an empty site was changed after InP's first results had been seen. That is 7 of the 14 atoms that were planned, and the rest were left out for their cost and their little use in chips. Indium in InP wasn't among them, as its two measurements disagree (3 to 4 eV, and 6.7), but our 10.4 eV is at least 55% over both, and with 6.7 the pairs' order would just miss its mark. Our damage may be among any element and has to last only a picosecond or less, whereas a measurement is put down to one element, and sees only defects that last far longer.", "crystal_in_r²SCAN": {"name": "SiGe (zinc blende structure)", "axes_in_which_directions_are_indexed_Å": {"a": [5.553, 0.0, 0.0], "b": [0.0, 5.553, 0.0], "c": [0.0, 0.0, 5.553]}, "volume_per_atom_Å³": 21.41, "masses_Da": {"Si": 28.08, "Ge": 72.63}, "shortest_distance_between_the_supercell's_images_Å": 16.2, "the_struck_atom's_bonds_Å": {"Si": [2.4, 2.4, 2.4, 2.4]}, "the_struck_atom's_Bader_charge": -0.37, "mean_Bader_charges": {"Si": 0.37, "Ge": -0.37}}, "direction": {"name": "random direction 4, along [1 0.08 0.09], 55° from pointing at a bonded neighbour", "unit_vector": [0.992, 0.084, 0.091], "atoms_near_its_line": [{"element": "Si", "ahead_Å": 1.37, "aside_Å": 1.98}, {"element": "Si", "ahead_Å": 1.39, "aside_Å": 1.96}, {"element": "Si", "ahead_Å": 4.38, "aside_Å": 1.43}]}, "threshold_displacement_energy_in_r²SCAN": {"for_any_lasting_damage": {"eV": 19.7, "between_eV": [18.8, 20.6]}, "for_a_vacancy_and_an_interstitial": {"eV": 19.7, "between_eV": [18.8, 20.6]}, "about": "Each is the middle of the two kicks that it lies between. The second needs an empty site: one that is left over when as many sites as possible are each given an atom of their own, within 0.8 of their shortest bond, or 0.65 for an atom of another element that has a nearer site. The second is usually sought up to three times the first, or 153 eV. The first also counts switched bonds and swapped atoms, if they cost over 0.5 eV. Either counts damage among any of the crystal's elements, and not only the struck one."}, "kicks_tried_in_r²SCAN": [{"kick_eV": 6.91, "outcome": "no damage: the crystal healed", "farthest_move_of_the_struck_atom_Å": 1.69, "most_kinetic_energy_of_another_atom_eV": 0.8, "fs": 189, "steps": 43, "drift_in_energy_as_percent_of_the_kick": 0.1}, {"kick_eV": 8.29, "outcome": "no damage: the crystal healed", "farthest_move_of_the_struck_atom_Å": 2.09, "most_kinetic_energy_of_another_atom_eV": 0.9, "fs": 370, "steps": 83, "drift_in_energy_as_percent_of_the_kick": -0.1}, {"kick_eV": 9.95, "outcome": "no damage: the crystal healed", "farthest_move_of_the_struck_atom_Å": 2.62, "most_kinetic_energy_of_another_atom_eV": 0.6, "fs": 355, "steps": 79, "drift_in_energy_as_percent_of_the_kick": 0.2}, {"kick_eV": 11.9, "outcome": "no damage: the crystal healed", "farthest_move_of_the_struck_atom_Å": 3.13, "most_kinetic_energy_of_another_atom_eV": 1.1, "fs": 391, "steps": 89, "drift_in_energy_as_percent_of_the_kick": 0.1}, {"kick_eV": 14.3, "outcome": "no damage: the crystal healed", "farthest_move_of_the_struck_atom_Å": 3.51, "most_kinetic_energy_of_another_atom_eV": 1.5, "fs": 497, "steps": 116, "drift_in_energy_as_percent_of_the_kick": -0.1}, {"kick_eV": 17.2, "outcome": "not counted as damage, for its low energy, though 1 Ge and 1 Si stayed out of place", "farthest_move_of_the_struck_atom_Å": 3.76, "most_kinetic_energy_of_another_atom_eV": 2.5, "stored_energy_eV": -0.07, "fs": 938, "steps": 219, "drift_in_energy_as_percent_of_the_kick": 0.1}, {"kick_eV": 18.8, "outcome": "not counted as damage, for its low energy, though 1 Ge and 1 Si stayed out of place", "farthest_move_of_the_struck_atom_Å": 4.31, "most_kinetic_energy_of_another_atom_eV": 2.6, "stored_energy_eV": -0.07, "fs": 1257, "steps": 296, "drift_in_energy_as_percent_of_the_kick": 0.4}, {"kick_eV": 20.6, "outcome": "damage (empty sites: 1 Si; atoms between sites or sharing one: 1 Ge; atoms on another element's site: 1 Si)", "farthest_move_of_the_struck_atom_Å": 5.96, "most_kinetic_energy_of_another_atom_eV": 3.3, "stored_energy_eV": 6.86, "fs": 762, "steps": 179, "drift_in_energy_as_percent_of_the_kick": 0.2}], "course_of_the_weakest_damaging_kick_in_r²SCAN": {"kick_eV": 20.6, "columns": ["fs", "the struck atom's distance from its site, Å", "its kinetic energy, eV", "the cell's potential energy, eV"], "rows": [[5.9, 0.43, 19.5, 1.09], [9.05, 0.66, 18.27, 2.24], [12.31, 0.88, 16.88, 3.4], [17.45, 1.21, 15.0, 4.66], [26.65, 1.77, 12.98, 5.9], [40.46, 2.55, 11.08, 8.14], [59.36, 3.42, 5.26, 11.63], [88.63, 3.95, 0.1, 12.96], [132.4, 3.91, 0.09, 16.9], [196.99, 4.17, 0.29, 15.51], [297.48, 5.78, 0.22, 13.59], [446.68, 5.29, 0.13, 11.85], [667.76, 5.59, 0.02, 11.28]], "highest_potential_energy": {"eV": 17.07, "as_percent_of_the_kick": 83, "fs": 142.3, "the_struck_atom's_distance_from_its_site_Å": 3.92}, "most_kinetic_energy_of_another_atom": {"element": "Ge", "eV": 3.32, "fs": 88.6}, "closest_approaches_Å": {"Ge–Ge": 2.01, "Ge–Si": 1.89, "Si–Si": 2.0}, "error_of_the_PAW_files_for_two_free_atoms_that_close_as_percent_of_the_kick": {"Ge–Ge": 0.0, "Ge–Si": 0.2}}, "what_it_leaves_in_r²SCAN": {"kick_eV": 20.6, "the_struck_atom_ends": "on another site of its own element, 5.4 Å from its start", "empty_sites": [{"element": "Si", "from_the_struck_atom's_site_Å": 2.4}], "atoms_out_of_place": 2, "those_atoms": [{"atom": "another Ge (number 27)", "moved_Å": 2.72, "nearest_site": "Si", "from_that_site_Å": 2.35, "from_the_nearest_empty_site_or_its_periodic_image_Å": 7.15, "neighbours_Å": [["Si", 2.51], ["Si", 2.51], ["Si", 2.53], ["Si", 2.54], ["Ge", 2.85], ["Ge", 2.86], ["Ge", 2.88], ["Ge", 2.88]]}, {"atom": "another Si (number 120)", "moved_Å": 2.14, "nearest_site": "Ge", "from_that_site_Å": 0.31, "from_the_nearest_empty_site_or_its_periodic_image_Å": 2.14, "neighbours_Å": [["Si", 2.34], ["Si", 2.4], ["Si", 2.4]]}], "atoms_that_took_a_like_atom's_site": 1, "stored_energy_eV": 6.86, "stored_as_percent_of_the_kick": 33}, "energies_by_method": {"about": "Single points in VASP, without spin, on the r²SCAN structures from the kick of 20.6 eV, each less the perfect cell's energy in the same method. They show how far the methods agree on the energies behind the threshold, and aren't thresholds themselves.", "potential_energy_of_its_highest_frame": {"r²SCAN": {"eV": 17.07}, "PBEsol": {"eV": 14.45, "percent_over_r²SCAN": -15.4}, "RPBE": {"eV": 15.26, "percent_over_r²SCAN": -10.6}, "HSE06": {"eV": 17.43, "percent_over_r²SCAN": 2.1}, "with_other_settings": {"r²SCAN on four k-points": {"eV": 16.96, "percent_over_r²SCAN": -0.7}}, "the_methods_agree_on_its_sign": true}, "energy_stored_in_the_relaxed_damage": {"r²SCAN": {"eV": 6.86}, "PBEsol": {"eV": 5.36, "percent_over_r²SCAN": -21.8}, "RPBE": {"eV": 5.5, "percent_over_r²SCAN": -19.8}, "HSE06": {"eV": 7.12, "percent_over_r²SCAN": 3.8}, "with_other_settings": {"r²SCAN on four k-points": {"eV": 6.92, "percent_over_r²SCAN": 0.9}}, "the_methods_agree_on_its_sign": true}, "spin": "In r²SCAN, a start from parallel moments on the atoms around the damage finds no lower state with spin."}, "projectiles_from_r²SCAN's_threshold_for_any_damage": {"about": "The least energy with which each could hand a free atom of this element 19.7 eV, in one head-on collision. These aren't a real ion's thresholds: it loses energy on its way in and pushes on several atoms at once, but in a compound can hand on more by way of another element's atom.", "ions_eV": {"H": 365.0, "He": 99.5, "B": 43.7, "F": 30.0, "Ar": 21.5, "As": 19.7, "Xe": 21.5}, "electron_keV": 452.0}, "structures": {"about": "Lengths are in Å, positions are Cartesian, and atoms are counted from 0.", "primitive_cell": {"symbols": ["Si", "Ge"], "cell": [[0.0, 2.7765, 2.7765], [2.7765, 0.0, 2.7765], [2.7765, 2.7765, 0.0]], "positions": [[5.5531, 2.7765, 2.7765], [1.3883, 1.3883, 1.3883]]}, "struck_atom_of_the_primitive_cell": 1, "supercell_in_primitive_vectors": [[-5, 2, 2], [-2, 5, -1], [2, 1, -5]], "struck_atom_of_the_supercell": {"number": 1, "starts_at": [15.271, -9.718, -1.388]}, "supercell_after_the_kick_of_20.6_eV": {"symbols": ["Si", "Ge", "Si", "Ge", "Si", "Ge", "Si", "Ge", "Si", "Ge", "Si", "Ge", "Si", "Ge", "Si", "Ge", "Si", "Ge", "Si", "Ge", "Si", "Ge", "Si", "Ge", "Si", "Ge", "Si", "Ge", "Si", "Ge", "Si", "Ge", "Si", "Ge", "Si", "Ge", "Si", "Ge", "Si", "Ge", "Si", "Ge", "Si", "Ge", "Si", "Ge", "Si", "Ge", "Si", "Ge", "Si", "Ge", "Si", "Ge", "Si", "Ge", "Si", "Ge", "Si", "Ge", "Si", "Ge", "Si", "Ge", "Si", "Ge", "Si", "Ge", "Si", "Ge", "Si", "Ge", "Si", "Ge", "Si", "Ge", "Si", "Ge", "Si", "Ge", "Si", "Ge", "Si", "Ge", "Si", "Ge", "Si", "Ge", "Si", "Ge", "Si", "Ge", "Si", "Ge", "Si", "Ge", "Si", "Ge", "Si", "Ge", "Si", "Ge", "Si", "Ge", "Si", "Ge", "Si", "Ge", "Si", "Ge", "Si", "Ge", "Si", "Ge", "Si", "Ge", "Si", "Ge", "Si", "Ge", "Si", "Ge", "Si", "Ge", "Si", "Ge", "Si", "Ge", "Si", "Ge", "Si", "Ge", "Si", "Ge", "Si", "Ge", "Si", "Ge", "Si", "Ge", "Si", "Ge", "Si", "Ge"], "cell": [[11.1062, -8.3296, -8.3296], [11.1062, -8.3296, 8.3296], [-11.1062, -8.3296, 8.3296]], "positions": [[19.28, -8.26, -0.05], [20.65, -9.7, -1.4], [19.41, -11.1, 2.8], [15.27, -12.5, 1.4], [19.45, -13.88, 5.55], [15.27, -15.26, 4.16], [22.23, -11.13, 5.55], [18.04, -12.5, 4.18], [19.45, -16.66, 8.33], [15.34, -18.04, 6.94], [14.0, -5.63, -2.82], [9.73, -6.96, -4.15], [14.02, -8.38, -0.1], [9.74, -9.71, -1.39], [16.67, -5.55, 0.0], [12.57, -6.96, -1.41], [13.88, -11.11, 2.77], [9.72, -12.48, 1.37], [16.65, -8.32, 2.77], [12.56, -9.71, 1.33], [13.89, -13.85, 5.53], [9.55, -15.22, 4.11], [16.66, -11.1, 5.55], [12.46, -12.49, 4.16], [19.45, -8.33, 5.56], [15.26, -9.72, 4.16], [13.93, -16.59, 8.39], [12.44, -18.03, 6.93], [16.68, -13.87, 8.31], [12.46, -15.18, 6.93], [19.44, -11.11, 8.32], [15.27, -12.48, 6.94], [13.9, -19.46, 11.13], [9.65, -20.9, 9.79], [11.14, -5.58, -0.03], [6.95, -6.94, -1.39], [8.33, -11.11, 2.78], [4.17, -12.48, 1.38], [11.13, -8.34, 2.74], [6.95, -9.71, 1.4], [13.86, -5.58, 2.76], [9.74, -6.95, 1.37], [8.15, -13.96, 5.61], [4.48, -15.41, 4.31], [11.07, -11.13, 5.56], [6.92, -12.5, 4.15], [13.86, -8.34, 5.55], [9.73, -9.72, 4.15], [16.67, -5.58, 5.56], [12.48, -6.95, 4.16], [11.04, -13.85, 8.35], [6.56, -15.45, 6.8], [13.87, -11.1, 8.33], [9.64, -12.53, 6.92], [16.65, -8.34, 8.34], [12.47, -9.73, 6.94], [11.05, -16.63, 11.12], [6.93, -18.06, 9.72], [13.86, -13.86, 11.13], [9.65, -15.28, 9.69], [5.56, -8.34, 2.8], [1.36, -9.72, 1.47], [8.33, -5.56, 2.76], [4.22, -6.87, 1.45], [11.05, -2.8, 2.75], [6.95, -4.16, 1.38], [5.55, -11.11, 5.56], [1.43, -12.54, 4.19], [8.34, -8.34, 5.55], [4.16, -9.71, 4.19], [11.05, -5.57, 5.52], [6.95, -6.94, 4.18], [8.33, -11.1, 8.34], [4.16, -12.51, 6.95], [11.13, -8.33, 8.35], [6.94, -9.72, 6.94], [13.9, -5.58, 8.36], [9.72, -6.96, 6.96], [8.33, -13.87, 11.11], [4.17, -15.27, 9.7], [11.14, -11.08, 11.13], [6.94, -12.49, 9.72], [14.01, -8.29, 11.19], [9.74, -9.72, 9.73], [11.13, -13.85, 13.89], [6.95, -15.28, 12.49], [5.57, -2.78, 2.77], [1.38, -4.16, 1.39], [8.16, -0.06, 2.85], [4.16, -1.4, 1.4], [2.76, -8.33, 5.56], [-1.39, -9.74, 4.18], [5.55, -5.55, 5.55], [1.37, -6.94, 4.17], [8.18, -2.73, 5.48], [4.17, -4.15, 4.17], [2.76, -11.11, 8.32], [-1.37, -12.5, 6.94], [5.55, -8.33, 8.32], [1.36, -9.71, 6.96], [8.3, -5.57, 8.32], [4.16, -6.94, 6.94], [11.0, -2.83, 8.38], [6.92, -4.16, 6.95], [5.57, -11.09, 11.1], [1.38, -12.5, 9.71], [8.34, -8.33, 11.1], [4.16, -9.73, 9.71], [11.14, -5.58, 11.13], [6.93, -6.96, 9.72], [8.34, -11.1, 13.89], [4.22, -12.56, 12.43], [11.15, -8.33, 13.88], [6.95, -9.72, 12.49], [8.33, -13.89, 16.66], [4.16, -15.29, 15.27], [5.51, 2.77, 2.77], [1.44, 1.36, 1.44], [2.92, -2.67, 5.61], [-1.37, -4.15, 4.17], [4.45, -1.29, 6.85], [1.47, -1.37, 4.18], [-0.04, -8.33, 8.35], [-4.16, -9.71, 6.94], [2.77, -5.54, 8.34], [-1.38, -6.92, 6.94], [5.52, -2.76, 8.32], [1.45, -4.11, 6.93], [2.79, -8.3, 11.07], [-1.46, -9.69, 9.75], [5.55, -5.55, 11.1], [1.36, -6.93, 9.71], [2.82, -11.17, 13.82], [-1.45, -12.47, 12.5], [5.57, -8.3, 13.85], [1.36, -9.71, 12.4], [5.58, -11.12, 16.67], [1.36, -12.58, 15.27], [0.03, -2.77, 8.32], [-4.16, -4.17, 6.93], [-0.04, -5.55, 11.11], [-4.18, -6.93, 9.72], [-0.12, -8.25, 13.81], [-4.53, -9.58, 12.66]]}}, "run_times": ["r²SCAN relaxation of the crystal's own cell in VASP (2 atoms): 33 s on 16 vCPUs (AMD EPYC).", "r²SCAN relaxation in VASP (144 atoms): 229 s on 32 vCPUs (AMD EPYC).", "a leg of a r²SCAN trajectory in VASP, 16 runs (144 atoms): 588 to 3,729 s each on 32 vCPUs (AMD EPYC, Intel Xeon).", "r²SCAN relaxation after a trajectory, in VASP, 3 runs (144 atoms): 220 to 508 s each on 32 vCPUs (AMD EPYC, Intel Xeon).", "single points in VASP (r²SCAN, PBEsol, RPBE), 3 runs (144 atoms): 121 to 182 s each on 32 vCPUs (AMD EPYC, Intel Xeon).", "single point in VASP (r²SCAN), 4 runs (144 atoms): 228 to 446 s each on 32 vCPUs (AMD EPYC).", "single points in VASP (r²SCAN, HSE06), 3 runs (144 atoms): 1,211 to 1,458 s each on 32 vCPUs (AMD EPYC, Intel Xeon).", "r²SCAN single point in VASP, with Bader's charges by critic2 (144 atoms): 173 s on 32 vCPUs (AMD EPYC)."]}